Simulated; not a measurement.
{"formula": "BaZrF6", "space_group": "Cmme", "property": "Seebeck coefficient against doping and temperature", "of": {"carriers": "electrons"}, "method": {"name": "Boltzmann equation at a constant relaxation time, on r²SCAN's bands with spin–orbit coupling", "program": "The DFT code and BoltzTraP2 26.3.1", "known_error": "In our only tests with gaps over 1 eV in r²SCAN, on three oxides and TiCoSb, whose gaps reach 2.2 eV, it fell short of all 14 measured coefficients, typically by a third."}, "notes": ["BoltzTraP2 interpolated the bands from 92 k-points that symmetry leaves distinct, and misses further points near the edges by about 2 meV.", "Each mass is that of one parabolic band with as many electrons and the same conductivity or Seebeck coefficient.", "The values without an axis are for grains of all orientations side by side.", "While one sign of carrier conducts, the coefficient depends on how the relaxation time changes with energy, and not on its length. The second set of values has scattering in proportion to the density of states, which in doped crystals missed measurements by more, nearly always falling short, and sometimes had the wrong sign.", "Doping only moves the Fermi level in the static crystal's bands, which is crude at 10²¹ per cm³. Phonon drag and polarons are left out, and whether the crystal can be so doped or so heated isn't calculated.", "The remaining notes are on the crystal's structure and ground state.", "A real form can lie above another if it is made at high pressure or temperature. DFT can also misrank two forms, as r²SCAN puts rutile above anatase, and hcp Co above bcc.", "The gap of a halide in r²SCAN is typically 25 to 35% too narrow, by our tests."], "caution": "Some of these results are doubtful; see the notes after them.", "structure": {"cell": {"a": 7.626, "b": 11.514, "c": 5.464}, "sites": [["Ba", "4g", 0, 0.25, 0.4377], ["Zr", "4a", 0.25, 0, 0], ["F", "8m", 0, 0.0658, 0.1586], ["F", "16o", 0.1924, 0.1265, 0.7518]], "relaxed_in": "r²SCAN", "starting_structure": "a measured one from the Crystallography Open Database"}, "values": {"net_doping_per_cm3": [1e+18, 1e+19, 1e+20, 1e+21], "seebeck_coefficient_microvolt_per_K": {"300 K": [-765, -567, -368, -170], "600 K": [-812, -613, -415, -215], "900 K": [-840, -641, -443, -244]}, "seebeck_coefficient_with_scattering_by_density_of_states_microvolt_per_K": {"300 K": [-733, -535, -338, -150], "600 K": [-805, -607, -409, -214], "900 K": [-845, -647, -449, -252]}, "seebeck_coefficient_by_axis_microvolt_per_K": {"a": {"300 K": [-784, -585, -387, -187], "600 K": [-819, -620, -422, -220], "900 K": [-837, -639, -440, -239]}, "b": {"300 K": [-746, -548, -350, -149], "600 K": [-797, -599, -400, -202], "900 K": [-834, -636, -438, -240]}, "c": {"300 K": [-757, -559, -361, -173], "600 K": [-827, -628, -430, -234], "900 K": [-867, -669, -470, -273]}}, "conductivity_over_relaxation_time_1e18_per_ohm_m_s": {"300 K": [0.0029, 0.029, 0.28, 2.7], "600 K": [0.0022, 0.022, 0.21, 2.0], "900 K": [0.0017, 0.017, 0.17, 1.6]}, "conductivity_over_relaxation_time_by_axis_1e18_per_ohm_m_s": {"a": {"300 K": [0.004, 0.04, 0.4, 4.1], "600 K": [0.0034, 0.034, 0.34, 3.3], "900 K": [0.0028, 0.028, 0.28, 2.6]}, "b": {"300 K": [0.0036, 0.036, 0.36, 3.2], "600 K": [0.0024, 0.024, 0.23, 2.1], "900 K": [0.0018, 0.018, 0.18, 1.7]}, "c": {"300 K": [0.00088, 0.0088, 0.087, 0.78], "600 K": [0.00069, 0.0069, 0.069, 0.66], "900 K": [0.00061, 0.0061, 0.061, 0.6]}}, "fermi_level_above_the_conduction_band_bottom_eV": {"300 K": [-0.17, -0.11, -0.05, 0.02], "600 K": [-0.4, -0.28, -0.16, -0.03], "900 K": [-0.63, -0.45, -0.27, -0.09]}, "conductivity_mass_in_electron_masses": {"300 K": [9.9, 9.9, 9.9, 10], "600 K": [13, 13, 13, 14], "900 K": [16, 16, 16, 17]}, "seebeck_mass_in_electron_masses": {"300 K": [8.2, 8.2, 8.1, 7.4], "600 K": [5.9, 5.9, 5.8, 5.5], "900 K": [4.9, 4.9, 4.8, 4.6]}, "highest_power_factor_over_relaxation_time_1e10_W_per_m_K2_s": {"300 K": 7.9, "600 K": 9.4, "900 K": 9.8}, "doping_at_that_power_factor_per_cm3": {"300 K": 9e+20, "600 K": 1e+21, "900 K": 1e+21}, "seebeck_coefficient_at_that_power_factor_microvolt_per_K": {"300 K": -184, "600 K": -215, "900 K": -244}, "gap_of_these_bands_eV": 7.17}, "ground_state": {"method": "r²SCAN", "program": "dft", "energy_above_hull_meV_per_atom": 9, "magnetic_order": "none"}, "notes_on_the_results": {"notes": ["The electrons are so heavy that they may hop rather than move in bands, which the calculation assumes.", "The bands have a gap of 7.17 eV, against a gap of 7.19 eV without spin–orbit coupling.", "Within 0.3 eV of their bottom, the conduction bands have minima at the zone-boundary point k = (0, 1, 0) (one valley). Here k is in the reciprocal axes of the conventional cell. Valleys with a barrier of under 15 meV between them count as one.", "The highest power factor is sought among the dopings of 10¹⁷ to 10²¹ per cm³ that give the coefficient the carriers' own sign, and leave the Fermi level within 0.5 eV of the gap. At 600 and 900 K it is still rising at one of those limits.", "The remaining notes are on the crystal's structure and ground state.", "The crystal lies 9 meV per atom above another structure of this formula, a measured one (COD 2106543) in space group P2_1/c."]}, "run_times": {"this_property": ["r²SCAN+SOC single point with band energies, 2 runs (16 atoms, 48 k-points): 19 s (bands at 42 k-points) and 36 s (bands at 82 k-points) on 16 vCPUs (AMD EPYC).", "BoltzTraP2, band interpolation and Boltzmann transport (16 atoms, 24 bands, 92 irreducible k-points): 7 s on 4 vCPUs (AMD EPYC).", "BoltzTraP2, band interpolation and search for valleys (16 atoms, 24 bands, 92 irreducible k-points): 2 s on 4 vCPUs (AMD EPYC).", "Together these used 15 vCPU-minutes."]}}